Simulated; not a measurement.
{"formula": "La4P3Cl", "space_group": "Cmmm", "property": "electric field gradients and quadrupole couplings", "method": {"name": "r²SCAN+rVV10", "program": "dft", "known_error": "In our tests on 74 crystals, 83 quadrupole couplings of various elements lay typically 10% from the measured ones, and within 25% four times in five, though small ones can be far off."}, "notes": ["The gradients are for atoms at rest. Vzz is the tensor's principal value of largest size. A coupling is the size of eQVzz/h, for the isotope's tabulated quadrupole moment Q (Stone, IAEA, INDC(NDS)-0833, 2021). A site's number counts its element's sites in the structure's order."], "structure": {"cell": {"a": 8.509, "b": 11.988, "c": 4.239}, "sites": [["La", "4g", 0.2645, 0, 0], ["La", "4j", 0, 0.2558, 0.5], ["P", "2c", 0.5, 0, 0.5], ["P", "4e", 0.25, 0.25, 0], ["Cl", "2d", 0, 0, 0.5]], "relaxed_in": "r²SCAN+rVV10", "starting_structure": "a calculated one from the Alexandria database"}, "values": {"sites": {"La1": {"Vzz_1e21_V_per_m2": -11.6, "asymmetry": 0.25, "isotope": "139La", "quadrupole_coupling_size_MHz": 58.0, "highest_NQR_line_MHz": 12.4}, "La2": {"Vzz_1e21_V_per_m2": 11.1, "asymmetry": 0.0, "isotope": "139La", "quadrupole_coupling_size_MHz": 55.1, "highest_NQR_line_MHz": 11.8}, "P1": {"Vzz_1e21_V_per_m2": 0.65, "asymmetry": 0.18}, "P2": {"Vzz_1e21_V_per_m2": 1.02, "asymmetry": 0.54}, "Cl": {"Vzz_1e21_V_per_m2": 0.76, "asymmetry": 0.57, "Vzz_axis": "along c", "isotope": "35Cl", "quadrupole_coupling_size_MHz": 1.5, "highest_NQR_line_MHz": 0.792}}}, "ground_state": {"method": "r²SCAN+rVV10", "program": "dft", "energy_above_hull_meV_per_atom": 0, "magnetic_order": "none"}, "notes_on_the_results": {"notes": ["By Löwdin's projections, Cl's p orbital along the axis of Vzz holds 1.79 electrons, and the two across it 1.79 each on average. These counts move charge from anions to cations, so they compare only between sites with like neighbours, and to about 0.03 electron. In our tests an imbalance of under 0.2 electron followed the gradient poorly.", "At La1, La2, P1 and P2, a coarser mesh of k-points may change the gradient by up to a quarter, or by 0.04 × 10²¹ V/m² where it is small."]}, "run_times": {"this_property": ["r²SCAN+rVV10 single point with electric field gradients, 2 runs (8 atoms): 17 s (864 k-points) and 26 s (1,920 k-points) on 16 vCPUs (Intel Xeon).", "r²SCAN+rVV10 single point (8 atoms, 384 k-points): 61 s on 4 vCPUs (Intel Xeon).", "Together these used 16 vCPU-minutes."]}}